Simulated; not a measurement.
{"formula": "Eu3Fe5O12", "space_group": "Ia-3d", "property": "the elastic constants, and the bulk, shear and Young's moduli", "method": {"name": "small strains, starting from the crystal as relaxed in PBEsol", "program": "our DFT code", "run_in": "PBEsol", "as_run": ["Our DFT code strained the relaxed crystal, in PBEsol."], "in_general": "The cell is strained slightly along each independent direction, its atoms are relaxed, and the elastic constants are read from the stresses, in the ground state's own method and magnetic order. The moduli are Hill's means for a dense polycrystal at 0 K. They say how a perfect crystal gives at first, and nothing of when it yields or breaks. Our DFT code, VASP or ABINIT gives the forces and stresses, and our own scripts fit the constants to them. Outside our DFT code they also relax the atoms, and they correct VASP's stress for its cutoff.", "caveats": ["The ground state's runs didn't search the filling of the open d or f shell, so a state of lower energy, perhaps with a gap, may have been missed."]}, "notes": ["Our DFT code strained the relaxed crystal, in PBEsol."], "structure": {"cell": {"a": 12.323}, "sites": [["Eu", "24c", 0.125, 0, 0.25], ["Fe", "16a", 0, 0, 0], ["Fe", "24d", 0.375, 0, 0.25], ["O", "96h", 0.0302, 0.0525, 0.6462]], "relaxed_in": "PBEsol", "starting_structure": "a measured one from the Crystallography Open Database"}, "values": {"bulk_modulus_in_GPa": 139, "shear_modulus_in_GPa": 56, "Young's_modulus_in_GPa": 149}, "notes_on_the_results": {"notes": ["Elastic constants in GPa (atoms relaxed under strains of about 2%): C₁₁ = 212, C₁₂ = 103, C₄₄ = 57.3.", "A polycrystal, by Hill's mean: bulk modulus 139 GPa, shear modulus 56.2 GPa, Young's modulus 149 GPa, Poisson's ratio 0.32."]}, "run_times": {"this_calculation": ["Our DFT code, PBEsol relaxation in a fixed cell for the elastic constants, 2 runs (80 atoms, 7×7×7 k-mesh, spin-polarised): 1.9 h (6 steps) and 3.8 h (10 steps) on 32 vCPUs.", "Our DFT code, PBEsol relaxation in a fixed cell for the elastic constants (80 atoms, 7×7×7 k-mesh, spin-polarised, 2 steps): 15 min on 16 vCPUs (Intel Xeon).", "Together these used 187 vCPU-hours."]}}